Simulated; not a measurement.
{"title": "Selective deposition: binding and first reactions of SiH₃Cl [chlorosilane] on Si(100)-(2×1), with one H on each dimer atom", "notation": "A star marks what is bound to the surface.", "series": [{"series": "Selective deposition: SiH₃Cl [chlorosilane] on each surface", "what_changes": "the surface"}, {"series": "Selective deposition: each precursor on Si(100)-(2×1), with one H on each dimer atom", "what_changes": "the precursor"}], "method": {"slab": "The slab was cut from the bulk crystal, with 7 atomic layers and an H-capped back. The lowest 2 layers and their H are held. For this record DFT relaxed all but the 32 held atoms of the slab's 80 (Si₅₆H₂₄), in a periodic cell of 10.87 by 10.87 Å at 90° (1.18 nm²) that is 27.5 Å high.", "dft": "Plane-wave PAW DFT, with a cutoff of 510 eV (around which the plane waves fade out), a 2×2 mesh of k-points shifted from Γ by 0.5 and 0.5 of a step, Gaussian smearing of 0.01 eV and a dipole correction. Each gas is one molecule in a box, at the same cutoff. Structures were converged on r²SCAN+rVV10's own forces, to 0.03 eV/Å unless a doubt says otherwise, by our optimiser, in which a learned potential only chooses the next point. Each energy is then a single point with a search for lower electronic states, magnetic ones included. The values in HSE06-D3(BJ), optB88-vdW, rev-vdW-DF2 and ωB97M-V are such single points on r²SCAN+rVV10's structures, and not those methods' own minima or saddles.", "search_for_poses": "Poses of the whole molecule were proposed by the learned potential PET-MAD-S 1.6.0 and another learned potential, from 208 starts and by brief heating. DFT relaxed 7 of the lowest. The bound state is the lowest that stayed whole, of those and of the reactions' own starts, and a lower one may exist.", "search_for_reactions": "The sorts of reaction were chosen by rule, from the molecule's groups and the face's sites. Each was searched with the potential PET-MAD (PET-MAD-S 1.6, learned from r²SCAN without spin), with D3(BJ) added, from many docked starts at a few sites of each kind and from the lowest poses, by climbing from half-made bonds and by driving them. A second search with a learned potential proposed further paths. DFT followed the likeliest paths of the likeliest sorts, going by their tops and by how firmly their products are held. A product is its own path's, and a lower one may lie at another site. A saddle has a negative curvature in DFT, and was followed down on both sides. No barrier was searched for between the gas, the bound state and a path's own start. A lower path, or another reaction altogether, may exist.", "warnings": "The optimiser's points go through the program's interface for dynamics, which can warn of a trajectory's energy whenever the search jumps to an unrelated structure. A real change of electronic state at a given structure shows against its single point, and is then listed as a doubt.", "states": "All of these are r²SCAN+rVV10's, unless a key names another method. An atom's number is its place in the cell, and a bonded neighbour is any atom within about 1.3 times the sum of the covalent radii, which at a saddle can be a mere contact. Energies count from the surface before the step, with any arriving gas far away. An imaginary wavenumber is from DFT's curvature along a direction that the optimiser's model gave, so its size is a lower limit. Bader's charges are left out where their basins were doubtful, and on a slab with covalent bonds between like atoms, where their signs can mislead. Löwdin's are on another scale, and are too positive by the electrons that their orbitals miss, as their mean shows. A slab's gap and edges are those of the whole thin slab at its k-points, surface states and underside included, so they aren't the material's own. Those points omit Γ, so they can overstate even the slab's gap, and serve only to compare states. Where a molecule has no bound empty level, its LUMO is a state of its box. The dipole is the whole cell's, and is positive where its positive end is on top. Lists of vibrations hold the other atoms still, and so can give a smaller imaginary one. Positions are those of the molecule and the atoms that hold it, with the vacuum along +z."}, "known_errors": ["This method's transition states missed our check against measurements: r²SCAN+rVV10 put 18 of 19, mostly of small molecules on silicon and metals, lower against the gas than experiments do, and was off by 0.38 eV on average (76% of their mean size, or 3.7 decades in a rate at 250 °C), and rev-vdW-DF2 by 0.30 eV (59%). A second check judged r²SCAN+rVV10's mean errors by pass marks that we fixed beforehand. Its measurements are mostly of small molecules, and its desorptions mostly of weakly bound ones, near 200 K. The 55 free-energy barriers to desorption from metals were 22% off, mostly too high, which passes, but is no better than guessing one value for all (rev-vdW-DF2 was 30% off, mostly too low, and misses). Without Au and Ag r²SCAN+rVV10's error is 32%, which would miss. The 31 on bare oxides and graphite were 18% off, which passes (rev-vdW-DF2 was 29% off, and misses). The 20 prefactors of desorption were 1.5 decades off, mostly too high, which only just passes, but is no better than guessing one value for all. The 16 free-energy barriers to a first reaction on metals were 26% off, mostly too low, which misses (rev-vdW-DF2 was 26% off, mostly too low, and misses). The 14 free-energy barriers to a layer's decomposition on metals were 51% off, mostly too high, which misses, and is no better than guessing one value for all (rev-vdW-DF2 was 50% off, and misses). The worst was four times too high, in a perfect layer that left its fragments no free site, and 3 more layers gave no value. The 10 chances that a precursor reacts at a collision were 4.2 decades off, too high in 8, which misses, and is no better than guessing one value for all (rev-vdW-DF2 was 4.0 decades off, too high in 8, and misses). About half of those references are our estimates from the dose that saturates a face, whereas the calculation is for its best site. The 12 chances that H₂ or CH₄ reacts at a collision with a metal were 1.6 decades off, too high in 12, which passes (rev-vdW-DF2 was 1.0 decades off, too high in 10, and passes). The 43 full layers' densities were 27% off, which misses. On metals the outcome was right for 42 of 43 molecules that react on heating, and 18 of 27 that leave whole, which misses. Another 5 of its slowest cases hadn't ended. No rate was checked for a precursor of Mo, Ru or Hf, on a native oxide, or for any precursor on a layer.", "In r²SCAN+rVV10, 39 bound states moved by 0.02 eV on average (1% of the binding), and by 0.2 eV at most. The tops of 34 fastest reactions moved by 0.11 eV (11% of the barrier): four were lower by 0.1 to 0.5 eV, and three were higher, the worst by 0.8 and 1.2 eV. Once a slower reaction's top fell by 0.5 eV, which made it the fastest. Both searches share their potentials and their rules for sites, so they can miss the same path.", "Outside the rates, energies are electronic ones, extrapolated to no smearing, with no zero-point, thermal or entropy terms and no spin–orbit coupling. They hold for this slab and coverage, and the slab's size wasn't varied for this case.", "The face is one ideal slab, without steps, defects or impurities other than any that its description names, and it carries one such molecule in each cell.", "These are calculated steps on ideal slabs, and no forecast of whether or where a film grows, even where the methods agree. A rule that we built on such steps called 22 of 50 published cases of selective deposition rightly (44%), where always saying “no selectivity” gets 25.", "Our H-terminated Si(100) is taken to keep all its H, but a dimer's loss of H₂ costs only 2.2 eV on average in r²SCAN+rVV10. So a hot face has some bare dimers, whose reactions are left out, and can outweigh those that are given."], "doubts": ["This is the flat monohydride, whereas a wafer that was last cleaned in HF is rougher and richer in H."], "binding": {"value": {"quantity": "adsorption energy, which is negative where it binds. With its sign turned it's the barrier to desorption, if none lies in the way of adsorption", "eV": {"r²SCAN+rVV10": -0.26, "HSE06-D3(BJ)": -0.39, "optB88-vdW": -0.34, "rev-vdW-DF2": -0.26, "ωB97M-V": -0.34}, "agreement": "The slab's 5 methods with dispersion agree on the sign, and span 0.13 eV, or 50% of r²SCAN+rVV10's value."}, "relaxed_poses_above_the_lowest_in_r²SCAN+rVV10_eV": "0.00, 0.00, 0.02, 0.02, 0.03, 0.03, 0.03. These are the relaxations' own energies, before any search for a lower magnetic state.", "held_by": "no bond or hydrogen bond, going by distances", "shortest_distances_Å": {"its Si to the face's H": 2.71}, "states": {"the surface alone": {"bonded_neighbours_Å": {"H76": "Si52 1.49", "H79": "Si55 1.49"}, "loewdin_charges_e": {"H76": -0.04, "H79": -0.04, "mean of all atoms": 0.04}, "gap_eV": {"r²SCAN+rVV10": 1.69, "HSE06-D3(BJ)": 2.12}, "band_edges_from_the_vacuum_eV": {"r²SCAN+rVV10": {"highest_filled": -5.24, "lowest_empty": -3.56}, "HSE06-D3(BJ)": {"highest_filled": -5.49, "lowest_empty": -3.37}}, "dipole_e_Å": 0.04}, "the free molecule": {"bonded_neighbours_Å": {"Si81": "H82 1.48, H84 1.48, H83 1.48, Cl85 2.05", "Cl85": "Si81 2.05"}, "loewdin_charges_e": {"Si81": 0.8, "Cl85": -0.26, "mean of all atoms": 0.06}, "homo_lumo_gap_eV": {"r²SCAN+rVV10": 7.31, "HSE06-D3(BJ)": 7.87}}, "the bound molecule": {"bonded_neighbours_Å": {"H76": "Si52 1.50", "H79": "Si55 1.49", "Si81": "H83 1.48, H82 1.48, H84 1.48, Cl85 2.06", "Cl85": "Si81 2.06"}, "loewdin_charges_e": {"H76": -0.07, "H79": -0.06, "Si81": 0.75, "Cl85": -0.26, "mean of all atoms": 0.04}, "gap_eV": {"r²SCAN+rVV10": 1.69, "HSE06-D3(BJ)": 2.12}, "dipole_e_Å": -0.09}}, "vibrations": {"method": "r²SCAN+rVV10, harmonic, with imaginary wavenumbers written as negative", "moving_atoms": "H3ClSi", "zero_point_energy_less_the_reactants_eV": 0.03, "wavenumbers_per_cm": [2254, 2245, 2219, 941, 930, 920, 689, 679, 535, 190, 103, 86, 44, 34, 22]}, "positions_Å": "Si52 4.91 14.11 14.93; Si55 8.68 10.35 14.94; H76 5.28 13.77 16.34; H79 8.34 10.72 16.34; Si81 5.81 11.46 17.67; H82 4.57 12.02 18.26; H83 6.91 12.44 17.73; H84 5.56 11.03 16.27; Cl85 6.35 9.80 18.75"}, "reactions": [{"sort": "a swap of its Cl for the hydrogen of the face's Si–H", "equation": "Si–H* + SiH₃Cl → Si–Cl* + SiH₄", "reacting_bonds": {"where_the_path's_search_began": "at a SiH bonded to three Si", "bonds_to_form": ["Si55–Cl85", "Si81–H79"], "bonds_to_break": ["Si55–H79"], "bonds_free_to_break_or_stay": ["Si81–Cl85"]}, "outcome": "One saddle was found on the path.", "clusters": "A value “on a cluster” is the slab's in ωB97M-V, plus the named method's less ωB97M-V's on H13ClSi5, which is cut from each structure around the reacting atoms, with H on its 8 cut bonds. A gas is its own cluster. Those runs are the DFT code's, all-electron and scalar-relativistic, with the functionals in x2c-TZVPPall with added diffuse functions, and with no counterpoise correction. CCSD(T) is on restricted Hartree–Fock orbitals, with a frozen core and frozen natural orbitals, in x2c-TZVPPall, and MP2 adds the step to x2c-QZVPPall with diffuse functions, without extrapolating. Whatever the cluster leaves out, such as most of a molecule's binding by dispersion, stays the hybrid's. As a test of the cut, the change from r²SCAN+rVV10 to ωB97M-V in the barrier differs by 0.01 eV between cluster and slab, or 1% of that value.", "values": [{"quantity": "barrier, from the bound molecule to the highest saddle", "eV": {"r²SCAN+rVV10": 1.71, "HSE06-D3(BJ)": 1.72, "optB88-vdW": 1.64, "rev-vdW-DF2": 1.6, "ωB97M-V": 1.85}, "agreement": "The slab's 5 methods with dispersion span 0.25 eV, or 15% of r²SCAN+rVV10's value."}, {"quantity": "energy of the highest saddle, from the reactants apart", "eV": {"r²SCAN+rVV10": 1.46, "CCSD(T) on a cluster": 1.62, "HSE06-D3(BJ)": 1.33, "optB88-vdW": 1.3, "rev-vdW-DF2": 1.34, "ωB97M-V": 1.51}, "agreement": "The slab's 5 methods with dispersion agree on the sign, and span 0.21 eV, or 14% of r²SCAN+rVV10's value."}, {"quantity": "reaction energy with all the products on the surface, from the reactants apart", "eV": {"r²SCAN+rVV10": -0.2, "CCSD(T) on a cluster": -0.22, "HSE06-D3(BJ)": -0.31, "optB88-vdW": -0.32, "rev-vdW-DF2": -0.24, "ωB97M-V": -0.25}, "agreement": "The slab's 5 methods with dispersion agree on the sign, and span 0.12 eV, or 60% of r²SCAN+rVV10's value."}, {"quantity": "reaction energy with the by-product in the gas, from the reactants apart", "eV": {"r²SCAN+rVV10": -0.06, "CCSD(T) on a cluster": -0.04, "HSE06-D3(BJ)": -0.1, "optB88-vdW": -0.12, "rev-vdW-DF2": -0.1, "ωB97M-V": -0.06}, "agreement": "The slab's 5 methods with dispersion agree on the sign, and span 0.06 eV, about a value near zero."}, {"quantity": "desorption energy of the by-product, which includes the surface's relaxation afterwards, with no barrier searched for", "eV": {"r²SCAN+rVV10": 0.14, "CCSD(T) on a cluster": 0.18, "HSE06-D3(BJ)": 0.21, "optB88-vdW": 0.2, "rev-vdW-DF2": 0.14, "ωB97M-V": 0.19}, "agreement": "The slab's 5 methods with dispersion agree on the sign, and span 0.07 eV, or 50% of r²SCAN+rVV10's value."}], "states": [{"state": "the path's start", "is": "a minimum", "energy_eV": -0.21, "lengths_Å": {"Si55–Cl85": 4.05, "Si81–H79": 2.95, "Si55–H79": 1.49, "Si81–Cl85": 2.06}, "bonded_neighbours_Å": {"Si55": "H79 1.49, Si42 2.35, Si47 2.36, Si54 2.41", "H79": "Si55 1.49", "Si81": "H84 1.48, H83 1.48, H82 1.48, Cl85 2.06", "Cl85": "Si81 2.06"}, "loewdin_charges_e": {"Si55": 0.16, "H79": -0.07, "Si81": 0.77, "Cl85": -0.26, "mean of all atoms": 0.04}, "gap_eV": {"r²SCAN+rVV10": 1.68, "HSE06-D3(BJ)": 2.11}, "dipole_e_Å": 0.19}, {"state": "the saddle", "is": "a saddle", "energy_eV": 1.46, "lengths_Å": {"Si55–Cl85": 2.66, "Si81–H79": 1.62, "Si55–H79": 1.66, "Si81–Cl85": 2.48}, "angles_deg": {"H79–Si55–Cl85": 68, "Si81–Cl85–Si55": 70, "Si55–H79–Si81": 130, "Cl85–Si81–H79": 74}, "imaginary_wavenumber_per_cm": 253, "bonded_neighbours_Å": {"Si55": "H79 1.66, Si42 2.34, Si47 2.35, Si54 2.43, Cl85 2.66", "H79": "Si81 1.62, Si55 1.66", "Si81": "H84 1.48, H83 1.48, H82 1.50, H79 1.62, Cl85 2.48", "Cl85": "Si81 2.48, Si55 2.66"}, "loewdin_charges_e": {"Si55": 0.33, "H79": -0.1, "Si81": 0.71, "Cl85": -0.42, "mean of all atoms": 0.04}, "gap_eV": {"r²SCAN+rVV10": 1.62, "HSE06-D3(BJ)": 2.06}, "dipole_e_Å": 0.01}, {"state": "the path's end", "is": "a minimum", "energy_eV": -0.2, "lengths_Å": {"Si55–Cl85": 2.09, "Si81–H79": 1.48, "Si55–H79": 3.58, "Si81–Cl85": 3.59}, "bonded_neighbours_Å": {"Si55": "Cl85 2.09, Si47 2.35, Si42 2.35, Si54 2.42", "H79": "Si81 1.48", "Si81": "H84 1.48, H83 1.48, H79 1.48, H82 1.48", "Cl85": "Si55 2.09"}, "loewdin_charges_e": {"Si55": 0.37, "H79": -0.11, "Si81": 0.55, "Cl85": -0.24, "mean of all atoms": 0.04}, "gap_eV": {"r²SCAN+rVV10": 1.66, "HSE06-D3(BJ)": 2.1}, "dipole_e_Å": -0.09}, {"state": "the surface after the step", "is": "a minimum", "lengths_Å": {"Si55–Cl85": 2.08}, "bonded_neighbours_Å": {"Si55": "Cl85 2.08, Si42 2.35, Si47 2.35, Si54 2.41", "Cl85": "Si55 2.08"}, "loewdin_charges_e": {"Si55": 0.37, "Cl85": -0.25, "mean of all atoms": 0.04}, "gap_eV": {"r²SCAN+rVV10": 1.67, "HSE06-D3(BJ)": 2.1}, "band_edges_from_the_vacuum_eV": {"r²SCAN+rVV10": {"highest_filled": -5.45, "lowest_empty": -3.78}, "HSE06-D3(BJ)": {"highest_filled": -5.7, "lowest_empty": -3.61}}, "dipole_e_Å": -0.1}, {"state": "the leaving gas", "is": "a molecule of SiH₄", "lengths_Å": {"Si81–H79": 1.48}, "bonded_neighbours_Å": {"H79": "Si81 1.48", "Si81": "H84 1.48, H83 1.48, H79 1.48, H82 1.48"}, "loewdin_charges_e": {"H79": -0.08, "Si81": 0.56, "mean of all atoms": 0.05}, "homo_lumo_gap_eV": {"r²SCAN+rVV10": 8.81, "HSE06-D3(BJ)": 9.02}}], "vibrations_at_its_top": {"method": "r²SCAN+rVV10, harmonic, with imaginary wavenumbers written as negative", "moving_atoms": "H4ClSi2", "zero_point_energy_less_the_reactants_eV": -0.01, "wavenumbers_per_cm": [2267, 2236, 2110, 1690, 1211, 1036, 925, 837, 763, 585, 497, 373, 329, 263, 195, 136, 102, 53, 42, 33, -250]}, "positions_Å": {"the saddle": "Si42 6.85 9.42 13.71; Si47 9.61 12.16 13.72; Si54 10.40 8.63 14.89; Si55 8.67 10.33 14.86; H79 8.36 9.90 16.43; Si81 8.51 10.76 17.80; H82 8.97 9.45 18.37; H83 9.72 11.60 17.70; H84 7.43 11.19 18.71; Cl85 7.38 12.26 16.17", "the surface after the step": "Si42 6.86 9.43 13.72; Si47 9.59 12.16 13.72; Si54 10.37 8.66 14.94; Si55 8.66 10.36 14.91; Cl85 8.12 10.91 16.84"}}, {"sort": "exchange of its Cl with the face's Si–H", "equation": "Si–H* + SiH₃Cl → Si–SiH₃* + HCl", "reacting_bonds": {"where_the_path's_search_began": "at a SiH bonded to three Si, with that group's own hydrogen", "bonds_to_form": ["H78–Cl85", "Si81–Si54"], "bonds_to_break": ["Si54–H78", "Si81–Cl85"]}, "outcome": "One saddle was found on the path.", "clusters": "A value “on a cluster” is the slab's in ωB97M-V, plus the named method's less ωB97M-V's on H13ClSi5, which is cut from each structure around the reacting atoms, with H on its 8 cut bonds. A gas is its own cluster. Those runs are the DFT code's, all-electron and scalar-relativistic, with the functionals in x2c-TZVPPall with added diffuse functions, and with no counterpoise correction. CCSD(T) is on restricted Hartree–Fock orbitals, with a frozen core and frozen natural orbitals, in x2c-TZVPPall, and MP2 adds the step to x2c-QZVPPall with diffuse functions, without extrapolating. Whatever the cluster leaves out, such as most of a molecule's binding by dispersion, stays the hybrid's. As a test of the cut, the change from r²SCAN+rVV10 to ωB97M-V in the barrier differs by 0.07 eV between cluster and slab, or 4% of that value.", "values": [{"quantity": "barrier, from the bound molecule to the highest saddle", "eV": {"r²SCAN+rVV10": 1.83, "HSE06-D3(BJ)": 1.83, "optB88-vdW": 1.76, "rev-vdW-DF2": 1.7, "ωB97M-V": 2.0}, "agreement": "The slab's 5 methods with dispersion span 0.30 eV, or 16% of r²SCAN+rVV10's value."}, {"quantity": "energy of the highest saddle, from the reactants apart", "eV": {"r²SCAN+rVV10": 1.57, "CCSD(T) on a cluster": 1.73, "HSE06-D3(BJ)": 1.44, "optB88-vdW": 1.41, "rev-vdW-DF2": 1.44, "ωB97M-V": 1.66}, "agreement": "The slab's 5 methods with dispersion agree on the sign, and span 0.25 eV, or 16% of r²SCAN+rVV10's value."}, {"quantity": "reaction energy with all the products on the surface, from the reactants apart", "eV": {"r²SCAN+rVV10": 0.49, "CCSD(T) on a cluster": 0.46, "HSE06-D3(BJ)": 0.28, "optB88-vdW": 0.41, "rev-vdW-DF2": 0.44, "ωB97M-V": 0.49}, "agreement": "The slab's 5 methods with dispersion agree on the sign, and span 0.21 eV, or 43% of r²SCAN+rVV10's value."}, {"quantity": "reaction energy with the by-product in the gas, from the reactants apart", "eV": {"r²SCAN+rVV10": 0.62, "CCSD(T) on a cluster": 0.59, "HSE06-D3(BJ)": 0.44, "optB88-vdW": 0.56, "rev-vdW-DF2": 0.54, "ωB97M-V": 0.65}, "agreement": "The slab's 5 methods with dispersion agree on the sign, and span 0.21 eV, or 34% of r²SCAN+rVV10's value."}, {"quantity": "desorption energy of the by-product, which includes the surface's relaxation afterwards, with no barrier searched for", "eV": {"r²SCAN+rVV10": 0.13, "CCSD(T) on a cluster": 0.13, "HSE06-D3(BJ)": 0.16, "optB88-vdW": 0.15, "rev-vdW-DF2": 0.1, "ωB97M-V": 0.16}, "agreement": "The slab's 5 methods with dispersion agree on the sign, and span 0.06 eV, or 46% of r²SCAN+rVV10's value."}], "states": [{"state": "the saddle", "is": "a saddle", "energy_eV": 1.57, "lengths_Å": {"H78–Cl85": 2.03, "Si81–Si54": 2.65, "Si54–H78": 1.69, "Si81–Cl85": 3.05}, "angles_deg": {"Si54–H78–Cl85": 138, "Si81–Cl85–H78": 30, "H78–Si54–Si81": 36, "Cl85–Si81–Si54": 75}, "imaginary_wavenumber_per_cm": 308, "bonded_neighbours_Å": {"Si54": "H78 1.69, Si45 2.34, Si46 2.35, Si55 2.40, Si81 2.65", "H78": "Si81 1.63, Si54 1.69", "Si81": "H83 1.47, H82 1.47, H84 1.49, H78 1.63, Si54 2.65", "Cl85": "none"}, "loewdin_charges_e": {"Si54": 0.19, "H78": 0.05, "Si81": 0.66, "Cl85": -0.57, "mean of all atoms": 0.04}, "gap_eV": {"r²SCAN+rVV10": 1.62, "HSE06-D3(BJ)": 2.05}, "dipole_e_Å": 0.02}, {"state": "the path's end", "is": "a minimum", "energy_eV": 0.49, "lengths_Å": {"H78–Cl85": 1.29, "Si81–Si54": 2.34, "Si54–H78": 3.93, "Si81–Cl85": 3.43}, "bonded_neighbours_Å": {"Si54": "Si81 2.34, Si46 2.36, Si45 2.36, Si55 2.41", "H78": "Cl85 1.29", "Si81": "H83 1.48, H82 1.48, H84 1.49, Si54 2.34", "Cl85": "H78 1.29"}, "loewdin_charges_e": {"Si54": 0.0, "H78": 0.25, "Si81": 0.41, "Cl85": -0.17, "mean of all atoms": 0.04}, "gap_eV": {"r²SCAN+rVV10": 1.69, "HSE06-D3(BJ)": 2.12}, "dipole_e_Å": -0.02}, {"state": "the surface after the step", "is": "a minimum", "lengths_Å": {"Si81–Si54": 2.34}, "bonded_neighbours_Å": {"Si54": "Si81 2.34, Si46 2.36, Si45 2.36, Si55 2.41", "Si81": "H82 1.49, H83 1.49, H84 1.49, Si54 2.34"}, "loewdin_charges_e": {"Si54": 0.0, "Si81": 0.41, "mean of all atoms": 0.04}, "gap_eV": {"r²SCAN+rVV10": 1.69, "HSE06-D3(BJ)": 2.12}, "band_edges_from_the_vacuum_eV": {"r²SCAN+rVV10": {"highest_filled": -5.26, "lowest_empty": -3.56}, "HSE06-D3(BJ)": {"highest_filled": -5.51, "lowest_empty": -3.38}}, "dipole_e_Å": 0.03}]}, {"sort": "exchange of its H with the face's Si–H", "equation": "Si–H* + SiH₃Cl → Si–SiH₂Cl* + H₂", "reacting_bonds": {"where_the_path's_search_began": "at a SiH bonded to three Si, with that group's own hydrogen", "bonds_to_form": ["H79–H82", "Si81–Si55"], "bonds_to_break": ["Si55–H79", "Si81–H82"]}, "outcome": "One saddle was found on the path.", "values": [{"quantity": "barrier, from the bound molecule to the highest saddle", "eV": {"r²SCAN+rVV10": 2.02, "HSE06-D3(BJ)": 2.03, "optB88-vdW": 2.12, "rev-vdW-DF2": 1.99, "ωB97M-V": 2.41}, "agreement": "The slab's 5 methods with dispersion span 0.42 eV, or 21% of r²SCAN+rVV10's value."}, {"quantity": "energy of the highest saddle, from the reactants apart", "eV": {"r²SCAN+rVV10": 1.76, "HSE06-D3(BJ)": 1.64, "optB88-vdW": 1.78, "rev-vdW-DF2": 1.73, "ωB97M-V": 2.07}, "agreement": "The slab's 5 methods with dispersion agree on the sign, and span 0.43 eV, or 24% of r²SCAN+rVV10's value."}, {"quantity": "reaction energy with all the products on the surface, from the reactants apart", "eV": {"r²SCAN+rVV10": -0.27, "HSE06-D3(BJ)": -0.44, "optB88-vdW": -0.37, "rev-vdW-DF2": -0.31, "ωB97M-V": -0.26}, "agreement": "The slab's 5 methods with dispersion agree on the sign, and span 0.18 eV, or 67% of r²SCAN+rVV10's value."}, {"quantity": "reaction energy with the by-product in the gas, from the reactants apart", "eV": {"r²SCAN+rVV10": -0.22, "HSE06-D3(BJ)": -0.37, "optB88-vdW": -0.31, "rev-vdW-DF2": -0.27, "ωB97M-V": -0.18}, "agreement": "The slab's 5 methods with dispersion agree on the sign, and span 0.19 eV, or 86% of r²SCAN+rVV10's value."}, {"quantity": "desorption energy of the by-product, which includes the surface's relaxation afterwards, with no barrier searched for", "eV": {"r²SCAN+rVV10": 0.05, "HSE06-D3(BJ)": 0.07, "optB88-vdW": 0.06, "rev-vdW-DF2": 0.04, "ωB97M-V": 0.08}, "agreement": "The slab's 5 methods with dispersion agree on the sign, and span 0.04 eV, about a value near zero."}], "states": [{"state": "the saddle", "is": "a saddle", "energy_eV": 1.76, "lengths_Å": {"H79–H82": 1.09, "Si81–Si55": 2.51, "Si55–H79": 1.83, "Si81–H82": 1.63}, "angles_deg": {"Si55–H79–H82": 156, "Si81–H82–H79": 76, "H79–Si55–Si81": 43, "H82–Si81–Si55": 84}, "imaginary_wavenumber_per_cm": 1038, "bonded_neighbours_Å": {"Si55": "H79 1.83, Si42 2.35, Si47 2.38, Si54 2.41, Si81 2.51", "H79": "Si81 1.72, Si55 1.83", "Si81": "H84 1.48, H83 1.48, H82 1.63, H79 1.72, Cl85 2.12, Si55 2.51", "H82": "Si81 1.63"}, "loewdin_charges_e": {"Si55": 0.05, "H79": 0.07, "Si81": 0.58, "H82": 0.01, "mean of all atoms": 0.04}, "gap_eV": {"r²SCAN+rVV10": 1.69, "HSE06-D3(BJ)": 2.12}, "dipole_e_Å": -0.07}, {"state": "the path's end", "is": "a minimum", "energy_eV": -0.27, "lengths_Å": {"H79–H82": 0.74, "Si81–Si55": 2.35, "Si55–H79": 3.52, "Si81–H82": 3.17}, "bonded_neighbours_Å": {"Si55": "Si81 2.35, Si47 2.36, Si42 2.36, Si54 2.41", "H79": "H82 0.74", "Si81": "H84 1.48, H83 1.48, Cl85 2.08, Si55 2.35", "H82": "H79 0.74"}, "loewdin_charges_e": {"Si55": -0.02, "H79": 0.01, "Si81": 0.62, "H82": 0.05, "mean of all atoms": 0.04}, "gap_eV": {"r²SCAN+rVV10": 1.69, "HSE06-D3(BJ)": 2.12}, "dipole_e_Å": 0.03}, {"state": "the surface after the step", "is": "a minimum", "lengths_Å": {"Si81–Si55": 2.34}, "bonded_neighbours_Å": {"Si55": "Si81 2.34, Si47 2.36, Si42 2.36, Si54 2.41", "Si81": "H84 1.48, H83 1.48, Cl85 2.07, Si55 2.34"}, "loewdin_charges_e": {"Si55": -0.02, "Si81": 0.63, "mean of all atoms": 0.04}, "gap_eV": {"r²SCAN+rVV10": 1.69, "HSE06-D3(BJ)": 2.12}, "band_edges_from_the_vacuum_eV": {"r²SCAN+rVV10": {"highest_filled": -5.3, "lowest_empty": -3.62}, "HSE06-D3(BJ)": {"highest_filled": -5.55, "lowest_empty": -3.43}}, "dipole_e_Å": 0.0}]}], "other_sorts_that_were_searched": [{"sort": "scission of its Si–Cl bond", "equation": "SiH₃Cl → SiH₃* + Cl*", "outcome": "The potential ranked it behind those above, so DFT didn't follow it."}], "rates": {"about": "Rates are by transition-state theory, from each named method's energies on r²SCAN+rVV10's structures, with a value for each temperature. The spread is the range of the methods' logarithms. rev-vdW-DF2 and optB88-vdW are close kin, so their agreement shows little. Gases are ideal, with their translation, rigid rotation, symmetry number and spin. Calculated vibrations are r²SCAN+rVV10's harmonic ones, of the whole molecule and of the surface's light atoms that it engages. A small imaginary one counts as real, and any under 50 cm⁻¹ is raised to that. Estimated vibrations come from a rule of ours, which turns a gas's rigid motions into soft vibrations and is fitted to calculated ones, so their prefactors are only typical ones. On 919 calculated states, most of them outside that fit, it misses the free energy's thermal part by 12% on average (about 13-fold in a rate at 280 °C), and by far more with bulky ligands, so it's shifted to match a like calculated state where there is one. Every site is taken to cover 0.2 nm², to match the calculated one, to ignore its neighbours and to trap each molecule that strikes it while it's empty. Desorption follows from that by detailed balance. “At once” marks a constant over kT/h, about 10¹³ s⁻¹, where this theory fails and no spread is given. A reaction's rate is how fast an unreacted site is converted for good, if that were its only reaction. A product can fall back until its by-product leaves, or until a further step uses it up, which is assumed to take a second. Only the time that a site spends unreacted is counted, so a rate can exceed that step's. The rate includes the wait for a molecule, so it can't exceed the collisions, and methods that all reach that limit may still differ on the barrier. Tunnelling, other conformers and a weakly bound molecule's free gliding are left out, so the spread isn't the whole error. These are single steps on an ideal face, and not rates of growth.", "celsius": [150, 250, 350, 450], "gas_pressure_Pa": 10, "log10_collisions_with_a_site_per_second": [4.5, 4.5, 4.4, 4.4], "the_whole_molecule": {"vibrations": "calculated", "entropy_of_adsorption_J_per_mol_K_at_250_C_and_1_bar": -135, "desorption": {"log10_rate_constant_per_second": {"r²SCAN+rVV10": ["at once", "at once", "at once", "at once"], "rev-vdW-DF2": ["at once", "at once", "at once", "at once"], "optB88-vdW": [12.5, "at once", "at once", "at once"], "HSE06-D3(BJ)": [12.0, 12.6, 13.1, "at once"], "ωB97M-V": [12.6, "at once", "at once", "at once"]}}, "log10_share_of_sites_taken_if_it_did_not_react": {"r²SCAN+rVV10": [-9.0, -9.4, -9.7, -9.9], "rev-vdW-DF2": [-9.0, -9.4, -9.6, -9.8], "optB88-vdW": [-8.0, -8.6, -9.0, -9.3], "HSE06-D3(BJ)": [-7.5, -8.2, -8.6, -8.9], "ωB97M-V": [-8.1, -8.6, -9.0, -9.3], "spread": [1.5, 1.2, 1.1, 1.0]}}, "reactions": [{"equation": "Si–H* + SiH₃Cl → Si–Cl* + SiH₄", "vibrations": "calculated", "over_its_transition_state_from_the_bound_molecule": {"log10_prefactor_per_second_at_250_C": 12.8, "arrhenius_activation_energy_eV_at_250_C": {"r²SCAN+rVV10": 1.69, "rev-vdW-DF2": 1.58, "optB88-vdW": 1.62, "HSE06-D3(BJ)": 1.7, "ωB97M-V": 1.83}, "log10_rate_constant_per_second": {"r²SCAN+rVV10": [-7.4, -3.5, -0.9, 1.0], "rev-vdW-DF2": [-6.0, -2.4, 0.0, 1.8], "optB88-vdW": [-6.4, -2.8, -0.3, 1.6], "HSE06-D3(BJ)": [-7.4, -3.5, -0.9, 1.0], "ωB97M-V": [-9.0, -4.8, -2.0, 0.0], "spread": [3.0, 2.4, 2.0, 1.8]}}, "log10_reverse_rate_constant_per_second": {"r²SCAN+rVV10": [-8.0, -4.3, -1.7, 0.1], "rev-vdW-DF2": [-7.0, -3.5, -1.1, 0.6], "optB88-vdW": [-7.5, -3.8, -1.4, 0.4], "HSE06-D3(BJ)": [-7.8, -4.1, -1.6, 0.2], "ωB97M-V": [-9.3, -5.3, -2.6, -0.7], "spread": [2.3, 1.8, 1.5, 1.3]}, "desorption_of_its_by_product": {"log10_rate_constant_per_second": {"r²SCAN+rVV10": ["at once", "at once", "at once", "at once"], "rev-vdW-DF2": ["at once", "at once", "at once", "at once"], "optB88-vdW": [12.5, 12.7, 12.8, 12.9], "HSE06-D3(BJ)": [12.4, 12.6, 12.8, 12.8], "ωB97M-V": [12.6, 12.8, 12.9, 12.9]}}, "log10_chance_that_a_colliding_molecule_reacts_before_it_leaves": {"r²SCAN+rVV10": [-20.9, -17.4, -15.0, -13.2], "rev-vdW-DF2": [-19.5, -16.3, -14.0, -12.4], "optB88-vdW": [-19.0, -15.8, -13.7, -12.1], "HSE06-D3(BJ)": [-19.4, -16.2, -14.0, -12.3], "ωB97M-V": [-21.6, -17.9, -15.4, -13.6], "spread": [2.6, 2.1, 1.7, 1.5]}, "log10_rate_per_site_per_second_if_it_were_the_only_reaction": {"r²SCAN+rVV10": [-16.4, -12.9, -10.6, -8.8], "rev-vdW-DF2": [-15.0, -11.8, -9.6, -8.0], "optB88-vdW": [-14.5, -11.4, -9.3, -7.7], "HSE06-D3(BJ)": [-14.9, -11.7, -9.6, -8.0], "ωB97M-V": [-17.1, -13.5, -11.0, -9.2], "spread": [2.6, 2.1, 1.7, 1.5]}}, {"equation": "Si–H* + SiH₃Cl → Si–SiH₃* + HCl", "vibrations": "calculated and estimated", "over_its_transition_state_from_the_bound_molecule": {"log10_prefactor_per_second_at_250_C": 12.8, "log10_rate_constant_per_second": {"r²SCAN+rVV10": [-8.4, -4.4, -1.6, 0.4], "rev-vdW-DF2": [-7.0, -3.2, -0.6, 1.2], "optB88-vdW": [-7.6, -3.7, -1.0, 0.9], "HSE06-D3(BJ)": [-8.4, -4.4, -1.6, 0.4], "ωB97M-V": [-10.5, -6.0, -3.0, -0.8], "spread": [3.5, 2.8, 2.4, 2.0]}}, "log10_rate_per_site_per_second_if_it_were_the_only_reaction": {"r²SCAN+rVV10": [-17.5, -13.8, -11.3, -9.5], "rev-vdW-DF2": [-15.9, -12.6, -10.3, -8.6], "optB88-vdW": [-15.6, -12.3, -10.0, -8.4], "HSE06-D3(BJ)": [-15.9, -12.6, -10.2, -8.5], "ωB97M-V": [-18.5, -14.7, -12.0, -10.1], "spread": [2.9, 2.4, 2.0, 1.7]}}, {"equation": "Si–H* + SiH₃Cl → Si–SiH₂Cl* + H₂", "vibrations": "calculated and estimated", "over_its_transition_state_from_the_bound_molecule": {"log10_prefactor_per_second_at_250_C": 12.8, "log10_rate_constant_per_second": {"r²SCAN+rVV10": [-10.3, -5.9, -2.9, -0.7], "rev-vdW-DF2": [-10.0, -5.7, -2.7, -0.5], "optB88-vdW": [-11.5, -6.9, -3.7, -1.4], "HSE06-D3(BJ)": [-10.5, -6.0, -3.0, -0.8], "ωB97M-V": [-15.0, -9.7, -6.1, -3.5], "spread": [5.0, 4.0, 3.4, 3.0]}}, "log10_rate_per_site_per_second_if_it_were_the_only_reaction": {"r²SCAN+rVV10": [-19.3, -15.3, -12.6, -10.6], "rev-vdW-DF2": [-19.0, -15.0, -12.3, -10.3], "optB88-vdW": [-19.6, -15.5, -12.7, -10.7], "HSE06-D3(BJ)": [-18.0, -14.2, -11.6, -9.8], "ωB97M-V": [-23.1, -18.4, -15.1, -12.8], "spread": [5.1, 4.2, 3.5, 3.0]}}]}, "run_times": ["placing of the adsorbate's starts, by geometry alone: 2 s on 4 vCPUs (Intel Xeon).", "relaxations with a learned potential, and not DFT, 2 runs (85 atoms): 2 to 16 s each on one shared H100.", "anneals by molecular dynamics, and relaxations with a learned potential, and not DFT, 4 runs (80 to 85 atoms): 33 to 68 s each on one shared H100.", "search for poses with the learned potential PET-MAD-S 1.6.0 and D3 (85 atoms): 1,093 s on 16 vCPUs (AMD EPYC).", "r²SCAN+rVV10 relaxation, with the learned potential PET-MAD choosing the steps, 17 runs (80 to 85 atoms): 30 to 62 s each on 16 vCPUs (AMD EPYC, Intel Xeon).", "r²SCAN+rVV10 single point, with a search for lower electronic states, 21 runs (80 to 85 atoms): 42 to 187 s each on 16 vCPUs (AMD EPYC, Intel Xeon).", "r²SCAN+rVV10 relaxation of a molecule in the DFT code, with the learned potential PET-MAD choosing the steps, 4 runs (2 to 5 atoms): 20 to 52 s each on 8 vCPUs (AMD EPYC, Intel Xeon).", "r²SCAN+rVV10 single point of a molecule in the DFT code, with a search for lower electronic states, 4 runs (2 to 5 atoms): 20 to 61 s each on 8 vCPUs (AMD EPYC, Intel Xeon).", "search for the step's paths with the learned potential PET-MAD and D3(BJ), 4 runs (85 atoms): 1,069 to 3,198 s each on 16 vCPUs (AMD EPYC).", "first guesses at the step's saddles with the learned potential PET-MAD and D3(BJ), 4 runs (85 atoms): 217 to 375 s each on 16 vCPUs (AMD EPYC, Intel Xeon).", "searches for saddles and their ends with a learned potential, and not DFT, 12 runs (85 atoms): 6 to 200 s each on one shared H100.", "turning groups about their bonds, with no energies, 4 runs: 2 to 3 s each on 4 vCPUs (AMD EPYC, Intel Xeon).", "checks of the proposed structures with the learned potential PET-MAD and D3(BJ), 4 runs (85 atoms): 64 to 84 s each on 8 vCPUs (AMD EPYC).", "r²SCAN+rVV10 search for saddles and their ends in the DFT code, with the learned potential PET-MAD choosing the steps, 3 runs (85 atoms): 384 to 1,155 s each on 32 vCPUs (AMD EPYC, Intel Xeon).", "rev-vdW-DF2 single point of a molecule in the DFT code, with a search for lower electronic states, 4 runs (2 to 5 atoms): 10 to 33 s each on 8 vCPUs (AMD EPYC, Intel Xeon).", "optB88-vdW single point of a molecule in the DFT code, with a search for lower electronic states, 4 runs (2 to 5 atoms): 10 to 33 s each on 8 vCPUs (AMD EPYC, Intel Xeon).", "HSE06-D3(BJ) single point of a molecule in the DFT code, with a search for lower electronic states, 4 runs (2 to 5 atoms): 7 to 35 s each on 8 vCPUs (AMD EPYC, Intel Xeon).", "ωB97M-V single point of a molecule in the DFT code, with a search for lower electronic states, 4 runs (2 to 5 atoms): 28 to 74 s each on 8 vCPUs (AMD EPYC, Intel Xeon).", "rev-vdW-DF2 single point, with a search for lower electronic states, 2 runs (80 to 85 atoms): 33 to 265 s each on 16 vCPUs (AMD EPYC, Intel Xeon).", "optB88-vdW single point, with a search for lower electronic states, 2 runs (80 to 85 atoms): 29 to 45 s each on 16 vCPUs (AMD EPYC).", "HSE06-D3(BJ) single point, with a search for lower electronic states (80 atoms): 22 s on one H200.", "ωB97M-V single point, with a search for lower electronic states (80 atoms): 34 s on one H200.", "rev-vdW-DF2 single points on 4 structures in the DFT code, with a search for lower electronic states, 3 runs (85 atoms): 210 to 290 s each on 16 vCPUs (AMD EPYC, Intel Xeon).", "optB88-vdW single points on 4 structures in the DFT code, with a search for lower electronic states, 3 runs (85 atoms): 240 to 396 s each on 16 vCPUs (Intel Xeon).", "HSE06-D3(BJ) single points on 4 structures in the DFT code, with a search for lower electronic states, 3 runs (85 atoms): 963 to 2,023 s each on 16 vCPUs (AMD EPYC, Intel Xeon).", "ωB97M-V single points on 4 structures in the DFT code, with a search for lower electronic states, 3 runs (85 atoms): 3,231 to 11,310 s each on 16 vCPUs (AMD EPYC, Intel Xeon).", "r²SCAN+rVV10 force constants by finite differences in the DFT code, 7 runs (80 to 85 atoms): 83 to 1,179 s each on 16 vCPUs (AMD EPYC, Intel Xeon).", "r²SCAN+rVV10 force constants by finite differences in the DFT code, 2 runs (5 atoms): 81 to 115 s each on 8 vCPUs (AMD EPYC).", "HSE06-D3(BJ) single point, with a search for lower electronic states (85 atoms): 266 s on 16 vCPUs (AMD EPYC).", "ωB97M-V single point, with a search for lower electronic states (85 atoms): 2,407 s on 16 vCPUs (Intel Xeon).", "single points of a molecule or a capped cluster in HSE06-D3(BJ), ωB97M-V, r²SCAN+rVV10, in a triple-zeta basis, in the DFT code, 13 runs (2 to 19 atoms): 5 to 18 s each on 8 vCPUs (AMD EPYC, Intel Xeon).", "CCSD(T) of a molecule or a capped cluster in a triple-zeta basis, with MP2 in a quadruple-zeta one, in the DFT code, 7 runs (2 to 17 atoms): 6 to 108 s each on 8 vCPUs (AMD EPYC, Intel Xeon).", "CCSD(T) of a molecule or a capped cluster in a triple-zeta basis, with MP2 in a quadruple-zeta one, in the DFT code, 6 runs (19 atoms): 34 to 159 s each on 16 vCPUs (AMD EPYC, Intel Xeon)."]}